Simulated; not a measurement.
{"formula": "YTiZn4", "space_group": "F-43m", "property": "plasma frequency and Fermi velocity", "method": {"name": "r²SCAN", "program": "The DFT code and BoltzTraP2 26.3.1", "known_error": "In our tests on 28 metals, its plasma frequencies missed the measured ones by 13% in the median and were mostly too high, most of all in the magnets Fe and FeSn, at 1.7 and 2.6 times the measured."}, "notes": ["BoltzTraP2 interpolated the bands from 195 irreducible k-points. The sums over the Fermi surface are at 300 K, without spin–orbit coupling. The plasma frequency is Drude's, unscreened. All electrons are taken to have one mean free path λ, which isn't calculated. Correlations that make electrons heavier are left out.", "These are the figures of the magnetic order that is given, and can change much with that order.", "The remaining notes are on the crystal's structure and ground state.", "r²SCAN can give a metal moments that are too large, or that the real one lacks, and can choose the wrong order."], "caution": "The crystal's structure or ground state is in some doubt; see the notes after the results.", "values": {"plasma_frequency_eV": 4.24, "rms_fermi_velocity_1e5_m_per_s": 4.8, "resistivity_times_mean_free_path_1e-16_ohm_m2": 14.8, "spin_polarisation_of_current_percent": -58}, "structure": {"cell": {"a": 7.412}, "sites": [["Y", "4a", 0, 0, 0], ["Ti", "4c", 0.25, 0.25, 0.25], ["Zn", "16e", 0.6242, 0.6242, 0.6242]], "relaxed_in": "r²SCAN", "starting_structure": "a calculated one from the Alexandria database"}, "ground_state": {"method": "r²SCAN", "program": "dft", "energy_above_hull_meV_per_atom": 69, "magnetic_order": "ferromagnetic", "kind_of_order_is_decided_in_this_method": false}, "notes_on_the_results": {"notes": ["The mean plasma frequency is 1.95 eV for the majority spin and 3.76 eV for the minority spin, which add in squares. In these sums the two spins have 0.27 and 0.23 states per eV and atom, with root-mean-square velocities of 3.00 and 6.29 × 10⁵ m/s. With one relaxation time, the current's spin polarisation is 58%, in favour of the minority spin.", "The remaining notes are on the crystal's structure and ground state.", "The magnetic order is undecided, since the lowest states are too close to rank with confidence."]}, "run_times": {"this_property": ["r²SCAN single point with band energies, 2 runs (6 atoms, 1,024 k-points, spin-polarised): 11 s (bands at 73 k-points) and 35 s (bands at 35 k-points) on 4 vCPUs.", "r²SCAN single point with band energies, 3 runs (6 atoms, 1,024 k-points, spin-polarised): from 17 s (bands at 195 k-points) to 25 s (bands at 320 k-points) on 16 vCPUs (Intel Xeon), summing to 67 s.", "BoltzTraP2, band interpolation and Boltzmann transport, 3 runs (6 atoms, 11 bands): from 11 s (35 irreducible k-points) to 16 s (195 irreducible k-points) on 4 vCPUs (AMD EPYC), summing to 39 s.", "Together these used 24 vCPU-minutes."]}}